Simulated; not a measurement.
{"material": "Ni on CdZnTe₂(110)", "family": "semiconductors under one contact", "design": {"semiconductor": "CdZnTe2", "face": "(110)", "contact": "Ni"}, "name": "Ni on CdZnTe₂(110)", "semiconductor": "CdZnTe2", "semiconductor_face": "(110)", "contact": "Ni", "contact_structure": "fcc", "contact_space_group": "Fm-3m", "spin": "collinear, started from parallel moments", "terminating_element": null, "segregated_element": null, "method": "Periodic cells of alternating semiconductor and contact, each with two interfaces and its own orientation of the contact, which takes the strain. The learned potential PET-MAD chose each cell's endings and arrangement. Our DFT code then relaxed all but the semiconductor's middle in r²SCAN (PAW, 480 eV). A barrier joins r²SCAN's Fermi level to the bulk's HSE06 band edges through the electrostatic potential in that middle, with spin–orbit coupling in the valence edge. It and the interface energy are means of the cell's two interfaces. The interface energy is against the bulk semiconductor and the strained contact, whose strain energy is r²SCAN's, at the chemical potentials given, which are in the middle of any range that is left free, and against the pure element for any added atoms. What any stress in that crystal adds to their difference is taken out. The comparison with measurements doesn't test that strain energy. The interface energy with no reservoir has each cell at the potentials that favour it least, of those that the two crystals allow with the difference between the two mixed elements held as given. A relaxation has settled once its forces are under 0.12 eV/Å and the next step promises under 0.03 eV, or once they are under 0.35 eV/Å and two steps have gained under 0.03 eV.", "check_against_measurements": {"summary": "The calculated electron barriers were compared with 84 published values, for cleanly laid metals and a few silicides on 16 semiconductors, and their difference between two semiconductors under one contact was 0.42 eV off (root mean square), or 0.38 eV without two partly finished cases. Diamond, SiC, GaN and ZnO were then set aside, as their barriers had been 0.6 to 1.2 eV off in separate checks of changing the contact, and on the other eleven it was 0.30 eV off, against 0.58 eV for predicting none, with barriers that were 0.16 eV too low on average, and nearly 0.4 eV on ZnS, ZnTe and CdTe. The difference between two contacts on one III–V crystal was worse than predicting none, and so was that between two nitrides or other such compounds on Si or Ge. On Ge, counting a later comparison, six of the seven contacts that were calculated under 0.35 eV measure 0.49 to 0.60. The ordered alloys, InAs, GaSb, AlSb, AlP, BP, BAs, BeTe, CdSe, the polar faces of CdS, compound contacts on any of these but Si and Ge, hole barriers, interface energies and the effect of changing the face are unchecked.", "properties": {"electron barrier": {"bar": "missed, with an error in a change of 0.42 eV, against a bar of 0.40 and 1.50 for predicting no change, once two partly finished cases are counted", "least_change_taken_as_resolved": "0.45 eV"}}, "failed": {"a barrier's change between two contacts on one III–V crystal": "an error in a change of 0.22 eV, against a bar of 0.40 and 0.17 for predicting no change", "a barrier's change between two nitrides or other such compounds on Si or Ge": "an error in a change of 0.36 eV, against a bar of 0.40 and 0.26 for predicting no change"}}, "notes": ["every interface is clean and at 0 K; the search lets the outer 3 to 4 Å of each crystal mix, which for a reactive metal can take up most or all of the contact, as that may be only 11 Å thick", "the search is short and can miss the lowest arrangement, and the barriers have no image lowering or band bending", "the k-mesh is shifted to leave out the zone's centre, so states at a band's very edge aren't sampled; a negative barrier means that the Fermi level lies in the band, and its size is rough", "VASP supplied the band edges' small steps from the k-mesh to the true extrema, and the spin–orbit shift", "the two mixed elements' chemical potentials differ as the energies of formation of CdTe and ZnTe do, or as nearly as the contact allows", "CdZnTe₂ is an ordered crystal, which stands for the alloy with equal parts", "a parent compound's calculated gap is 0.2 to 0.4 eV too narrow, so this crystal's is probably narrower than the real alloy's"], "caution": "Some of these results are doubtful; see the notes after them.", "electron_barrier_eV": 0.64, "hole_barrier_eV": 0.84, "hse06_band_gap_eV": 1.48, "interface_energy_J_per_m2": 1.24, "interface_energy_with_no_reservoir_J_per_m2": 1.33, "values_are": "means over the cells", "cells_without_a_result": 0, "barrier_standard_error_eV": 0.14, "barrier_standard_error_is": "from the difference between a cell's two interfaces", "chemical_potentials_against_the_elements_eV": {"Cd": -0.56, "Zn": -0.56, "Te": -0.56, "Ni": 0.0}, "cells": [{"contact_face": "(100)", "contact_strains_percent": [5.6, -0.8], "area_angstrom2": 57.0, "formula": "Cd12Ni71Te27Zn15", "electron_barrier_eV": 0.73, "hole_barrier_eV": 0.75, "interface_energy_J_per_m2": 1.11, "rough_electron_barriers_at_the_semiconductors_upper_and_lower_faces_from_the_field_in_its_middle_eV": [1.08, 0.38], "k_mesh": [4, 4, 1], "largest_force_eV_per_angstrom": 0.054, "relaxation_settled": true, "thickest_mixed_layer_angstrom": 1.8, "contact_atoms": 71, "contact_atoms_over_3.6_angstrom_from_the_semiconductors": 39, "structure_from_the_learned_potential": {"lattice_angstrom": [[4.468, 6.376, 0.0], [-4.468, 6.376, 0.0], [2.252, 2.87, 42.223]], "species": ["Ni", "Ni", "Ni", "Ni", "Ni", "Ni", "Ni", "Ni", "Ni", "Ni", "Ni", "Ni", "Ni", "Ni", "Ni", "Ni", "Ni", "Zn", "Te", "Te", "Zn", "Ni", "Te", "Te", "Te", "Cd", "Cd", "Zn", "Te", "Zn", "Te", "Te", "Cd", "Te", "Cd", "Zn", "Te", "Zn", "Te", "Te", "Cd", "Te", "Cd", "Zn", "Te", "Zn", "Te", "Te", "Cd", "Te", "Cd", "Zn", "Te", "Zn", "Te", "Te", "Cd", "Te", "Cd", "Zn", "Zn", "Te", "Te", "Cd", "Te", "Te", "Cd", "Zn", "Zn", "Te", "Te", "Ni", "Ni", "Ni", "Ni", "Ni", "Zn", "Ni", "Ni", "Ni", "Ni", "Ni", "Ni", "Ni", "Ni", "Ni", "Ni", "Ni", "Ni", "Ni", "Ni", "Ni", "Ni", "Ni", "Ni", "Ni", "Ni", "Ni", "Ni", "Ni", "Ni", "Ni", "Ni", "Ni", "Ni", "Ni", "Ni", "Ni", "Ni", "Ni", "Ni", "Ni", "Ni", "Ni", "Ni", "Ni", "Ni", "Ni", "Ni", "Ni", "Ni", "Ni", "Ni", "Ni", "Ni"], "cartesian_positions_angstrom": [[-1.415, 10.325, -16.071], [0.575, 8.891, -16.055], [1.089, 5.376, -16.053], [0.087, 12.481, -16.045], [-0.874, 6.83, -16.045], [-2.898, 8.247, -16.039], [-2.409, 4.661, -16.038], [2.571, 7.489, -16.038], [-0.415, 3.236, -16.028], [-0.646, 5.044, -14.448], [0.292, 10.65, -14.421], [-1.085, 8.609, -14.384], [-2.62, 6.531, -14.389], [2.27, 9.195, -14.352], [1.32, 3.679, -14.312], [-0.177, 1.506, -14.305], [0.812, 7.099, -14.301], [2.84, 5.652, -14.303], [-2.404, 4.694, -12.776], [-2.73, 8.354, -12.576], [0.726, 5.32, -12.541], [0.083, 12.602, -12.451], [2.416, 7.653, -12.347], [-0.105, 11.411, -10.116], [0.042, 4.902, -9.969], [2.147, 9.656, -9.971], [-2.199, 9.565, -9.92], [-4.494, 6.36, -7.814], [-2.227, 7.783, -7.806], [0.038, 6.394, -7.769], [2.234, 7.866, -7.833], [0.0, 11.288, -5.585], [2.234, 3.188, -5.585], [0.0, 4.912, -5.585], [2.234, 9.564, -5.585], [-4.468, 6.376, -3.351], [-2.234, 7.841, -3.351], [0.0, 6.376, -3.351], [2.234, 7.841, -3.351], [0.0, 11.288, -1.117], [2.234, 3.188, -1.117], [0.0, 4.912, -1.117], [2.234, 9.564, -1.117], [-4.468, 6.376, 1.117], [-2.234, 7.841, 1.117], [0.0, 6.376, 1.117], [2.234, 7.841, 1.117], [0.0, 11.288, 3.351], [2.234, 3.188, 3.351], [0.0, 4.912, 3.351], [2.234, 9.564, 3.351], [-4.468, 6.376, 5.585], [-2.234, 7.841, 5.585], [0.0, 6.376, 5.585], [2.234, 7.841, 5.585], [-0.001, 11.273, 7.8], [2.244, 3.106, 7.916], [0.023, 4.896, 7.772], [2.248, 9.591, 7.79], [-0.149, 6.482, 9.894], [-4.286, 6.483, 9.932], [2.255, 7.717, 9.919], [-2.218, 8.026, 10.308], [-2.196, 3.16, 11.956], [0.053, 4.872, 12.042], [0.051, 11.288, 12.199], [2.322, 4.479, 13.965], [-0.311, 5.748, 14.454], [-3.108, 5.212, 14.463], [0.695, 1.995, 14.475], [1.531, 8.026, 14.475], [1.798, 6.068, 16.09], [0.346, 4.001, 16.134], [-2.082, 9.015, 16.166], [-0.223, 7.532, 16.172], [-1.122, 1.856, 16.184], [-0.632, 11.109, 16.19], [1.361, 9.755, 16.218], [-3.585, 6.768, 16.291], [-1.646, 5.398, 16.317], [1.583, 7.885, 17.846], [0.122, 5.762, 17.861], [2.075, 4.368, 17.865], [0.61, 2.241, 17.872], [-0.402, 9.306, 17.877], [3.552, 6.473, 17.89], [-1.372, 3.635, 17.893], [-1.852, 7.221, 17.895], [-3.382, 5.045, 17.938], [1.836, 6.128, 19.543], [-1.141, 1.874, 19.534], [1.345, 9.647, 19.548], [-0.656, 11.076, 19.548], [0.355, 4.001, 19.547], [-1.621, 5.426, 19.542], [-3.622, 6.846, 19.537], [-0.134, 7.542, 19.549], [-2.126, 8.969, 19.547], [1.596, 7.893, 21.209], [-1.385, 3.646, 21.201], [-3.37, 5.063, 21.191], [3.578, 6.48, 21.2], [0.104, 5.773, 21.206], [-1.883, 7.189, 21.202], [0.6, 2.23, 21.203], [-0.39, 9.312, 21.206], [2.087, 4.354, 21.207], [1.345, 9.666, 22.856], [-1.633, 5.419, 22.855], [-3.62, 6.832, 22.856], [-1.138, 1.874, 22.859], [-0.145, 7.544, 22.864], [-2.126, 8.96, 22.861], [0.356, 4.0, 22.859], [-0.642, 11.085, 22.854], [1.838, 6.126, 22.858], [-3.376, 5.056, 24.504], [-1.879, 7.188, 24.522], [0.608, 2.225, 24.513], [-1.375, 3.643, 24.504], [-0.385, 9.321, 24.527], [2.092, 4.355, 24.527], [0.105, 5.769, 24.518], [3.566, 6.482, 24.506], [1.583, 7.895, 24.532]]}, "structure_relaxed_in_r2scan": {"lattice_angstrom": [[4.468, 6.376, 0.0], [-4.468, 6.376, 0.0], [2.255, 2.885, 42.373]], "species": ["Ni", "Ni", "Ni", "Ni", "Ni", "Ni", "Ni", "Ni", "Ni", "Ni", "Ni", "Ni", "Ni", "Ni", "Ni", "Ni", "Ni", "Zn", "Te", "Te", "Zn", "Ni", "Te", "Te", "Te", "Cd", "Cd", "Zn", "Te", "Zn", "Te", "Te", "Cd", "Te", "Cd", "Zn", "Te", "Zn", "Te", "Te", "Cd", "Te", "Cd", "Zn", "Te", "Zn", "Te", "Te", "Cd", "Te", "Cd", "Zn", "Te", "Zn", "Te", "Te", "Cd", "Te", "Cd", "Zn", "Zn", "Te", "Te", "Cd", "Te", "Te", "Cd", "Zn", "Zn", "Te", "Te", "Ni", "Ni", "Ni", "Ni", "Ni", "Zn", "Ni", "Ni", "Ni", "Ni", "Ni", "Ni", "Ni", "Ni", "Ni", "Ni", "Ni", "Ni", "Ni", "Ni", "Ni", "Ni", "Ni", "Ni", "Ni", "Ni", "Ni", "Ni", "Ni", "Ni", "Ni", "Ni", "Ni", "Ni", "Ni", "Ni", "Ni", "Ni", "Ni", "Ni", "Ni", "Ni", "Ni", "Ni", "Ni", "Ni", "Ni", "Ni", "Ni", "Ni", "Ni", "Ni", "Ni", "Ni"], "cartesian_positions_angstrom": [[-1.42, 10.32, -16.097], [0.559, 8.884, -16.09], [1.078, 5.356, -16.092], [0.088, 12.473, -16.074], [-0.888, 6.819, -16.076], [-2.914, 8.225, -16.064], [-2.41, 4.655, -16.076], [2.56, 7.484, -16.074], [-0.422, 3.218, -16.062], [-0.651, 5.041, -14.461], [0.294, 10.643, -14.438], [-1.097, 8.602, -14.406], [-2.633, 6.53, -14.392], [2.256, 9.178, -14.389], [1.317, 3.667, -14.32], [-0.18, 1.504, -14.333], [0.785, 7.086, -14.33], [2.838, 5.634, -14.286], [-2.405, 4.666, -12.768], [-2.73, 8.388, -12.534], [0.7, 5.321, -12.523], [0.093, 12.617, -12.454], [2.403, 7.629, -12.35], [-0.079, 11.431, -10.101], [0.051, 4.912, -9.947], [2.164, 9.667, -9.968], [-2.182, 9.599, -9.881], [-4.493, 6.356, -7.809], [-2.221, 7.785, -7.792], [0.051, 6.406, -7.76], [2.244, 7.874, -7.82], [0.0, 11.288, -5.585], [2.234, 3.188, -5.585], [0.0, 4.912, -5.585], [2.234, 9.564, -5.585], [-4.468, 6.376, -3.351], [-2.234, 7.841, -3.351], [0.0, 6.376, -3.351], [2.234, 7.841, -3.351], [0.0, 11.288, -1.117], [2.234, 3.188, -1.117], [0.0, 4.912, -1.117], [2.234, 9.564, -1.117], [-4.468, 6.376, 1.117], [-2.234, 7.841, 1.117], [0.0, 6.376, 1.117], [2.234, 7.841, 1.117], [0.0, 11.288, 3.351], [2.234, 3.188, 3.351], [0.0, 4.912, 3.351], [2.234, 9.564, 3.351], [-4.468, 6.376, 5.585], [-2.234, 7.841, 5.585], [0.0, 6.376, 5.585], [2.234, 7.841, 5.585], [0.007, 11.268, 7.787], [2.244, 3.103, 7.921], [0.023, 4.9, 7.769], [2.253, 9.591, 7.785], [-0.158, 6.501, 9.879], [-4.258, 6.476, 9.912], [2.268, 7.694, 9.882], [-2.213, 8.036, 10.304], [-2.172, 3.159, 11.895], [0.064, 4.858, 11.987], [0.061, 11.25, 12.137], [2.332, 4.463, 13.923], [-0.315, 5.748, 14.393], [-3.124, 5.241, 14.394], [0.713, 1.988, 14.394], [1.497, 8.019, 14.397], [1.801, 6.08, 16.052], [0.34, 4.002, 16.117], [-2.088, 9.016, 16.141], [-0.231, 7.52, 16.147], [-1.129, 1.867, 16.135], [-0.628, 11.121, 16.141], [1.357, 9.75, 16.16], [-3.58, 6.786, 16.242], [-1.654, 5.404, 16.27], [1.593, 7.89, 17.813], [0.115, 5.766, 17.83], [2.069, 4.372, 17.839], [0.596, 2.235, 17.847], [-0.402, 9.304, 17.853], [3.562, 6.485, 17.865], [-1.382, 3.635, 17.853], [-1.855, 7.235, 17.872], [-3.377, 5.044, 17.913], [1.84, 6.13, 19.526], [-1.142, 1.881, 19.528], [1.348, 9.647, 19.539], [-0.658, 11.079, 19.532], [0.344, 4.002, 19.528], [-1.623, 5.434, 19.523], [-3.624, 6.852, 19.534], [-0.134, 7.539, 19.532], [-2.131, 8.972, 19.537], [1.59, 7.896, 21.223], [-1.382, 3.648, 21.215], [-3.368, 5.069, 21.208], [3.57, 6.479, 21.221], [0.1, 5.781, 21.217], [-1.888, 7.187, 21.224], [0.604, 2.238, 21.224], [-0.394, 9.314, 21.226], [2.081, 4.355, 21.223], [1.343, 9.676, 22.914], [-1.633, 5.42, 22.918], [-3.628, 6.828, 22.919], [-1.14, 1.876, 22.914], [-0.145, 7.546, 22.929], [-2.129, 8.961, 22.918], [0.351, 4.007, 22.914], [-0.644, 11.086, 22.911], [1.837, 6.129, 22.909], [-3.386, 5.058, 24.602], [-1.886, 7.195, 24.614], [0.607, 2.23, 24.604], [-1.38, 3.645, 24.598], [-0.388, 9.324, 24.614], [2.088, 4.36, 24.614], [0.104, 5.781, 24.608], [3.559, 6.476, 24.601], [1.586, 7.899, 24.614]]}}, {"contact_face": "(111)", "contact_strains_percent": [2.5, -3.5], "area_angstrom2": 57.0, "formula": "Cd12Ni74Te26Zn12", "electron_barrier_eV": 0.5, "hole_barrier_eV": 0.98, "interface_energy_J_per_m2": 1.28, "rough_electron_barriers_at_the_semiconductors_upper_and_lower_faces_from_the_field_in_its_middle_eV": [0.44, 0.56], "k_mesh": [4, 4, 1], "largest_force_eV_per_angstrom": 0.115, "relaxation_settled": true, "thickest_mixed_layer_angstrom": 0.0, "contact_atoms": 74, "contact_atoms_over_3.6_angstrom_from_the_semiconductors": 45, "structure_from_the_learned_potential": {"lattice_angstrom": [[0.0, 6.376, 0.0], [-8.936, 0.0, 0.0], [3.916, -2.966, 41.057]], "species": ["Ni", "Ni", "Ni", "Ni", "Ni", "Ni", "Ni", "Ni", "Ni", "Ni", "Ni", "Ni", "Ni", "Ni", "Ni", "Ni", "Ni", "Ni", "Ni", "Zn", "Ni", "Te", "Te", "Zn", "Te", "Te", "Te", "Cd", "Cd", "Zn", "Te", "Zn", "Te", "Te", "Cd", "Te", "Cd", "Zn", "Te", "Zn", "Te", "Te", "Cd", "Te", "Cd", "Zn", "Te", "Zn", "Te", "Te", "Cd", "Te", "Cd", "Zn", "Te", "Zn", "Te", "Te", "Cd", "Te", "Cd", "Zn", "Te", "Zn", "Te", "Te", "Cd", "Te", "Cd", "Te", "Ni", "Ni", "Ni", "Ni", "Ni", "Ni", "Ni", "Ni", "Ni", "Ni", "Ni", "Ni", "Ni", "Ni", "Ni", "Ni", "Ni", "Ni", "Ni", "Ni", "Ni", "Ni", "Ni", "Ni", "Ni", "Ni", "Ni", "Ni", "Ni", "Ni", "Ni", "Ni", "Ni", "Ni", "Ni", "Ni", "Ni", "Ni", "Ni", "Ni", "Ni", "Ni", "Ni", "Ni", "Ni", "Ni", "Ni", "Ni", "Ni", "Ni", "Ni", "Ni", "Ni", "Ni"], "cartesian_positions_angstrom": [[-4.298, 6.163, -16.53], [-3.473, 3.834, -16.523], [-5.08, 2.119, -16.53], [-6.718, 0.398, -16.504], [-1.047, 3.264, -16.509], [-8.356, 5.028, -16.496], [-2.656, 1.521, -16.512], [-1.852, 5.601, -16.499], [-7.55, 2.708, -16.488], [-0.229, 0.957, -16.487], [-5.9, 4.42, -16.46], [-3.232, 5.198, -14.579], [-0.814, 4.64, -14.543], [-6.368, 1.945, -14.519], [-7.344, 4.145, -14.502], [-8.092, 0.074, -14.489], [-8.894, 2.389, -14.489], [-2.515, 2.935, -14.49], [-5.68, 5.862, -14.472], [-4.002, 1.111, -14.456], [-1.608, 0.553, -14.43], [-4.899, 3.721, -13.522], [-6.691, 0.609, -12.492], [-0.415, 5.801, -12.505], [-1.407, 2.103, -12.458], [-4.41, 5.08, -10.138], [-0.064, 4.937, -10.008], [-2.35, 3.256, -9.902], [-6.61, 3.487, -9.725], [-4.45, -0.074, -7.825], [-6.689, 1.444, -7.846], [-8.951, 0.042, -7.784], [-2.254, 1.449, -7.809], [-4.468, 4.912, -5.585], [-6.702, 3.188, -5.585], [-8.936, 4.912, -5.585], [-2.234, 3.188, -5.585], [-4.468, 0.0, -3.351], [-6.702, 1.464, -3.351], [-8.936, 0.0, -3.351], [-2.234, 1.464, -3.351], [-4.468, 4.912, -1.117], [-6.702, 3.188, -1.117], [-8.936, 4.912, -1.117], [-2.234, 3.188, -1.117], [-4.468, 0.0, 1.117], [-6.702, 1.464, 1.117], [-8.936, 0.0, 1.117], [-2.234, 1.464, 1.117], [-4.468, 4.912, 3.351], [-6.702, 3.188, 3.351], [-8.936, 4.912, 3.351], [-2.234, 3.188, 3.351], [-4.468, 0.0, 5.585], [-6.702, 1.464, 5.585], [-8.936, 0.0, 5.585], [-2.234, 1.464, 5.585], [-4.405, 4.935, 7.827], [-6.655, 3.28, 7.742], [-8.977, 4.869, 7.808], [-2.26, 3.11, 7.849], [-0.018, 0.138, 9.852], [-6.663, 1.423, 9.882], [-4.452, 6.3, 10.121], [-2.246, 1.508, 10.188], [-4.713, 4.508, 12.163], [-1.931, 3.463, 12.307], [-8.712, 5.54, 12.446], [-6.867, 2.393, 12.447], [-3.254, 0.833, 14.132], [-4.904, 5.446, 14.483], [-0.776, 0.211, 14.499], [-7.292, 6.022, 14.52], [-4.082, 3.162, 14.521], [-8.928, 4.206, 14.522], [-2.406, 4.818, 14.59], [-6.506, 3.709, 14.623], [-5.73, 1.403, 14.619], [-8.126, 1.938, 14.637], [-1.58, 2.505, 14.676], [-2.183, 6.276, 16.529], [-4.61, 0.456, 16.54], [-8.677, 5.673, 16.549], [-6.243, 5.118, 16.551], [-3.812, 4.527, 16.562], [-3.02, 2.221, 16.572], [-7.878, 3.365, 16.576], [-7.056, 1.031, 16.587], [-1.362, 3.944, 16.585], [-5.437, 2.791, 16.584], [-0.543, 1.595, 16.608], [-7.617, 4.772, 18.559], [-6.808, 2.452, 18.575], [-5.986, 0.132, 18.56], [-1.124, 5.362, 18.551], [-0.31, 3.034, 18.574], [-8.426, 0.706, 18.578], [-3.556, 5.935, 18.551], [-2.749, 3.616, 18.57], [-1.942, 1.298, 18.562], [-5.179, 4.194, 18.561], [-4.373, 1.874, 18.564], [-0.06, 4.447, 20.555], [-8.184, 2.124, 20.566], [-7.364, 6.18, 20.556], [-2.498, 5.028, 20.556], [-1.688, 2.707, 20.565], [-0.874, 0.387, 20.559], [-4.929, 5.602, 20.557], [-4.118, 3.284, 20.572], [-3.309, 0.968, 20.56], [-6.556, 3.864, 20.559], [-5.746, 1.546, 20.564], [-1.434, 4.117, 22.551], [-0.631, 1.79, 22.556], [-8.737, 5.854, 22.546], [-3.872, 4.702, 22.565], [-3.056, 2.375, 22.578], [-2.252, 6.437, 22.558], [-6.303, 5.273, 22.55], [-5.494, 2.959, 22.562], [-4.685, 0.641, 22.553], [-7.931, 3.533, 22.552], [-7.116, 1.217, 22.555]]}, "structure_relaxed_in_r2scan": {"lattice_angstrom": [[0.0, 6.376, 0.0], [-8.936, 0.0, 0.0], [3.895, -3.001, 41.121]], "species": ["Ni", "Ni", "Ni", "Ni", "Ni", "Ni", "Ni", "Ni", "Ni", "Ni", "Ni", "Ni", "Ni", "Ni", "Ni", "Ni", "Ni", "Ni", "Ni", "Zn", "Ni", "Te", "Te", "Zn", "Te", "Te", "Te", "Cd", "Cd", "Zn", "Te", "Zn", "Te", "Te", "Cd", "Te", "Cd", "Zn", "Te", "Zn", "Te", "Te", "Cd", "Te", "Cd", "Zn", "Te", "Zn", "Te", "Te", "Cd", "Te", "Cd", "Zn", "Te", "Zn", "Te", "Te", "Cd", "Te", "Cd", "Zn", "Te", "Zn", "Te", "Te", "Cd", "Te", "Cd", "Te", "Ni", "Ni", "Ni", "Ni", "Ni", "Ni", "Ni", "Ni", "Ni", "Ni", "Ni", "Ni", "Ni", "Ni", "Ni", "Ni", "Ni", "Ni", "Ni", "Ni", "Ni", "Ni", "Ni", "Ni", "Ni", "Ni", "Ni", "Ni", "Ni", "Ni", "Ni", "Ni", "Ni", "Ni", "Ni", "Ni", "Ni", "Ni", "Ni", "Ni", "Ni", "Ni", "Ni", "Ni", "Ni", "Ni", "Ni", "Ni", "Ni", "Ni", "Ni", "Ni", "Ni", "Ni"], "cartesian_positions_angstrom": [[-4.284, 6.174, -16.537], [-3.462, 3.859, -16.536], [-5.083, 2.141, -16.556], [-6.703, 0.412, -16.505], [-1.034, 3.286, -16.513], [-8.355, 5.048, -16.513], [-2.65, 1.552, -16.53], [-1.838, 5.617, -16.516], [-7.536, 2.734, -16.506], [-0.213, 0.978, -16.497], [-5.901, 4.449, -16.478], [-3.223, 5.223, -14.579], [-0.803, 4.693, -14.53], [-6.407, 1.94, -14.529], [-7.326, 4.154, -14.532], [-8.074, 0.082, -14.5], [-8.91, 2.418, -14.487], [-2.468, 2.959, -14.48], [-5.691, 5.901, -14.444], [-4.011, 1.157, -14.446], [-1.605, 0.578, -14.46], [-4.877, 3.728, -13.501], [-6.7, 0.688, -12.41], [-0.361, 5.851, -12.464], [-1.44, 2.06, -12.399], [-4.455, 5.036, -10.104], [-0.071, 4.875, -10.012], [-2.381, 3.247, -9.874], [-6.636, 3.346, -9.925], [-4.481, -0.078, -7.833], [-6.697, 1.46, -7.847], [-8.936, 0.023, -7.821], [-2.258, 1.416, -7.787], [-4.468, 4.912, -5.585], [-6.702, 3.188, -5.585], [-8.936, 4.912, -5.585], [-2.234, 3.188, -5.585], [-4.468, 0.0, -3.351], [-6.702, 1.464, -3.351], [-8.936, 0.0, -3.351], [-2.234, 1.464, -3.351], [-4.468, 4.912, -1.117], [-6.702, 3.188, -1.117], [-8.936, 4.912, -1.117], [-2.234, 3.188, -1.117], [-4.468, 0.0, 1.117], [-6.702, 1.464, 1.117], [-8.936, 0.0, 1.117], [-2.234, 1.464, 1.117], [-4.468, 4.912, 3.351], [-6.702, 3.188, 3.351], [-8.936, 4.912, 3.351], [-2.234, 3.188, 3.351], [-4.468, 0.0, 5.585], [-6.702, 1.464, 5.585], [-8.936, 0.0, 5.585], [-2.234, 1.464, 5.585], [-4.412, 4.952, 7.814], [-6.652, 3.29, 7.758], [-8.974, 4.873, 7.782], [-2.272, 3.132, 7.84], [-0.039, 0.143, 9.838], [-6.675, 1.428, 9.876], [-4.439, 6.327, 10.134], [-2.238, 1.547, 10.147], [-4.689, 4.506, 12.092], [-1.931, 3.487, 12.294], [-8.678, 5.468, 12.349], [-6.87, 2.426, 12.426], [-3.25, 0.836, 13.916], [-4.893, 5.427, 14.476], [-0.757, 0.187, 14.461], [-7.294, 6.005, 14.512], [-4.076, 3.144, 14.57], [-8.943, 4.214, 14.536], [-2.42, 4.814, 14.621], [-6.502, 3.696, 14.639], [-5.726, 1.394, 14.611], [-8.124, 1.938, 14.634], [-1.597, 2.486, 14.668], [-2.184, 6.281, 16.522], [-4.621, 0.467, 16.546], [-8.682, 5.677, 16.545], [-6.243, 5.107, 16.551], [-3.806, 4.535, 16.579], [-3.012, 2.218, 16.598], [-7.878, 3.361, 16.591], [-7.056, 1.026, 16.587], [-1.361, 3.94, 16.595], [-5.432, 2.787, 16.605], [-0.54, 1.604, 16.599], [-7.615, 4.772, 18.572], [-6.801, 2.447, 18.59], [-5.985, 0.13, 18.572], [-1.128, 5.362, 18.566], [-0.311, 3.031, 18.58], [-8.431, 0.702, 18.579], [-3.559, 5.939, 18.565], [-2.749, 3.619, 18.597], [-1.943, 1.291, 18.575], [-5.175, 4.196, 18.58], [-4.37, 1.87, 18.59], [-0.063, 4.442, 20.572], [-8.182, 2.119, 20.587], [-7.364, 6.176, 20.573], [-2.499, 5.021, 20.584], [-1.684, 2.703, 20.588], [-0.871, 0.382, 20.583], [-4.932, 5.6, 20.586], [-4.122, 3.28, 20.607], [-3.312, 0.964, 20.593], [-6.563, 3.861, 20.584], [-5.75, 1.545, 20.6], [-1.436, 4.107, 22.591], [-0.637, 1.776, 22.588], [-8.742, 5.846, 22.584], [-3.874, 4.698, 22.615], [-3.06, 2.372, 22.613], [-2.253, 6.429, 22.585], [-6.306, 5.264, 22.587], [-5.5, 2.957, 22.6], [-4.689, 0.636, 22.596], [-7.942, 3.526, 22.59], [-7.12, 1.203, 22.594]]}}, {"contact_face": "(111)", "contact_strains_percent": [-0.3, -3.7], "area_angstrom2": 85.5, "formula": "Cd18Ni116Te41Zn21", "electron_barrier_eV": 0.68, "hole_barrier_eV": 0.79, "interface_energy_J_per_m2": 1.32, "rough_electron_barriers_at_the_semiconductors_upper_and_lower_faces_from_the_field_in_its_middle_eV": [0.47, 0.9], "k_mesh": [4, 2, 1], "largest_force_eV_per_angstrom": 0.048, "relaxation_settled": true, "thickest_mixed_layer_angstrom": 2.0, "contact_atoms": 116, "contact_atoms_over_3.6_angstrom_from_the_semiconductors": 68, "structure_from_the_learned_potential": {"lattice_angstrom": [[0.0, 6.376, 0.0], [-13.403, 0.0, 0.0], [-1.837, -0.174, 43.334]], "species": ["Ni", "Ni", "Ni", "Ni", "Ni", "Ni", "Ni", "Ni", "Ni", "Ni", "Ni", "Ni", "Ni", "Ni", "Ni", "Ni", "Ni", "Ni", "Ni", "Ni", "Ni", "Ni", "Ni", "Ni", "Ni", "Ni", "Ni", "Ni", "Ni", "Ni", "Ni", "Zn", "Zn", "Zn", "Te", "Te", "Te", "Te", "Ni", "Te", "Te", "Te", "Cd", "Cd", "Cd", "Zn", "Te", "Zn", "Te", "Zn", "Te", "Te", "Cd", "Te", "Cd", "Te", "Cd", "Zn", "Te", "Zn", "Te", "Zn", "Te", "Te", "Cd", "Te", "Cd", "Te", "Cd", "Zn", "Te", "Zn", "Te", "Zn", "Te", "Te", "Cd", "Te", "Cd", "Te", "Cd", "Zn", "Te", "Zn", "Te", "Zn", "Te", "Te", "Cd", "Te", "Cd", "Te", "Cd", "Zn", "Zn", "Te", "Zn", "Te", "Te", "Cd", "Te", "Cd", "Cd", "Te", "Te", "Te", "Te", "Zn", "Zn", "Te", "Te", "Zn", "Ni", "Ni", "Ni", "Ni", "Ni", "Ni", "Ni", "Ni", "Ni", "Ni", "Ni", "Ni", "Ni", "Ni", "Ni", "Ni", "Ni", "Ni", "Ni", "Ni", "Ni", "Ni", "Ni", "Ni", "Ni", "Ni", "Ni", "Ni", "Ni", "Ni", "Ni", "Ni", "Ni", "Ni", "Ni", "Ni", "Ni", "Ni", "Ni", "Ni", "Ni", "Ni", "Ni", "Ni", "Ni", "Ni", "Ni", "Ni", "Ni", "Ni", "Ni", "Ni", "Ni", "Ni", "Ni", "Ni", "Ni", "Ni", "Ni", "Ni", "Ni", "Ni", "Ni", "Ni", "Ni", "Ni", "Ni", "Ni", "Ni", "Ni", "Ni", "Ni", "Ni", "Ni", "Ni", "Ni", "Ni", "Ni", "Ni", "Ni", "Ni", "Ni", "Ni", "Ni"], "cartesian_positions_angstrom": [[-10.871, 0.4, -16.492], [-8.492, 0.032, -16.482], [-13.248, 0.779, -16.478], [-6.925, 1.905, -16.462], [-4.558, 1.526, -16.467], [-2.992, 3.405, -16.461], [-2.204, 1.152, -16.468], [-6.128, 6.025, -16.456], [-10.099, 4.507, -16.449], [-1.404, 5.276, -16.452], [-12.454, 4.88, -16.45], [-7.726, 4.15, -16.432], [-11.668, 2.645, -16.427], [-9.299, 2.267, -16.433], [-3.786, 5.655, -16.432], [-0.629, 3.032, -16.428], [-5.357, 3.786, -16.42], [-12.177, 6.251, -14.526], [-9.725, 5.88, -14.522], [-7.396, 5.506, -14.488], [-2.715, 4.748, -14.481], [-5.794, 0.974, -14.471], [-4.261, 2.878, -14.465], [-1.142, 0.251, -14.463], [-13.007, 2.113, -14.419], [-8.22, 1.35, -14.424], [-10.559, 1.728, -14.41], [-1.934, 2.552, -14.42], [-6.619, 3.276, -14.395], [-3.496, 0.61, -14.406], [-11.379, 3.969, -14.313], [-8.983, 3.62, -14.304], [-0.356, 4.403, -14.212], [-5.051, 5.11, -14.17], [-10.926, 5.629, -12.474], [-6.826, 1.785, -12.439], [-2.223, 1.242, -12.35], [-11.761, 2.286, -12.321], [-13.302, 0.121, -12.305], [-4.472, 5.063, -10.258], [-0.135, 5.112, -10.11], [-8.813, 4.942, -9.938], [-2.343, 3.293, -10.077], [-6.565, 3.309, -9.801], [-11.206, 3.588, -9.566], [-8.889, 0.009, -7.782], [-11.189, 1.431, -7.808], [-4.434, -0.12, -7.9], [-6.639, 1.416, -7.781], [-13.487, 0.058, -7.791], [-2.287, 1.517, -7.87], [-8.936, 4.912, -5.585], [-11.169, 3.188, -5.585], [-4.468, 4.912, -5.585], [-6.702, 3.188, -5.585], [-13.403, 4.912, -5.585], [-2.234, 3.188, -5.585], [-8.936, 0.0, -3.351], [-11.169, 1.464, -3.351], [-4.468, 0.0, -3.351], [-6.702, 1.464, -3.351], [-13.403, 0.0, -3.351], [-2.234, 1.464, -3.351], [-8.936, 4.912, -1.117], [-11.169, 3.188, -1.117], [-4.468, 4.912, -1.117], [-6.702, 3.188, -1.117], [-13.403, 4.912, -1.117], [-2.234, 3.188, -1.117], [-8.936, 0.0, 1.117], [-11.169, 1.464, 1.117], [-4.468, 0.0, 1.117], [-6.702, 1.464, 1.117], [-13.403, 0.0, 1.117], [-2.234, 1.464, 1.117], [-8.936, 4.912, 3.351], [-11.169, 3.188, 3.351], [-4.468, 4.912, 3.351], [-6.702, 3.188, 3.351], [-13.403, 4.912, 3.351], [-2.234, 3.188, 3.351], [-8.936, 0.0, 5.585], [-11.169, 1.464, 5.585], [-4.468, 0.0, 5.585], [-6.702, 1.464, 5.585], [-13.403, 0.0, 5.585], [-2.234, 1.464, 5.585], [-8.946, 4.907, 7.831], [-11.157, 3.15, 7.832], [-4.461, 4.91, 7.819], [-6.7, 3.197, 7.801], [-13.393, 4.89, 7.784], [-2.235, 3.193, 7.794], [-0.066, -0.002, 9.956], [-4.439, 0.002, 10.028], [-6.672, 1.414, 10.017], [-8.906, 0.009, 10.045], [-11.181, 1.421, 10.092], [-2.258, 1.518, 10.067], [-11.348, 3.489, 11.964], [-8.824, 4.725, 12.2], [-2.121, 3.34, 12.211], [-6.553, 3.055, 12.239], [-4.475, 4.926, 12.291], [-0.092, 5.225, 12.279], [-6.744, 1.474, 14.677], [-2.748, 1.805, 14.695], [-4.513, 5.88, 14.748], [-8.323, 4.653, 14.816], [-12.309, 3.032, 14.85], [-10.732, 0.174, 14.843], [-0.803, 6.196, 16.61], [-3.158, 0.199, 16.683], [-6.31, 2.896, 16.692], [-9.46, 5.497, 16.749], [-5.528, 0.59, 16.729], [-8.651, 3.253, 16.792], [-10.985, 3.632, 16.804], [-2.396, 4.331, 16.785], [-3.967, 2.498, 16.74], [-0.035, 3.969, 16.814], [-7.922, 0.979, 16.792], [-7.074, 5.116, 16.794], [-1.543, 2.097, 16.8], [-4.737, 4.706, 16.812], [-11.874, 5.82, 16.845], [-12.612, 1.671, 16.84], [-10.23, 1.416, 16.855], [-2.082, 5.696, 18.757], [-4.441, 6.086, 18.755], [-5.234, 1.957, 18.759], [-8.388, 4.595, 18.796], [-6.028, 4.193, 18.785], [-13.127, 5.324, 18.822], [-7.593, 2.337, 18.8], [-0.501, 1.188, 18.808], [-1.293, 3.444, 18.811], [-2.869, 1.567, 18.785], [-9.952, 2.722, 18.834], [-6.802, 0.083, 18.803], [-9.165, 0.463, 18.825], [-10.747, 4.963, 18.837], [-3.66, 3.817, 18.804], [-12.32, 3.082, 18.837], [-11.538, 0.828, 18.859], [-2.575, 2.92, 20.822], [-1.791, 0.667, 20.804], [-1.005, 4.8, 20.828], [-4.939, 3.3, 20.807], [-4.153, 1.048, 20.792], [-3.363, 5.176, 20.81], [-7.299, 3.682, 20.822], [-6.51, 1.431, 20.813], [-5.722, 5.553, 20.811], [-9.66, 4.066, 20.846], [-8.872, 1.812, 20.837], [-8.085, 5.932, 20.826], [-12.034, 4.433, 20.846], [-11.239, 2.187, 20.848], [-10.451, 6.312, 20.853], [-0.209, 2.552, 20.831], [-12.826, 0.301, 20.838], [-3.851, 2.397, 22.828], [-3.063, 0.146, 22.828], [-2.276, 4.269, 22.846], [-6.212, 2.778, 22.834], [-5.422, 0.526, 22.83], [-4.638, 4.649, 22.832], [-8.576, 3.157, 22.851], [-7.782, 0.906, 22.841], [-7.0, 5.03, 22.845], [-10.944, 3.53, 22.862], [-10.149, 1.285, 22.854], [-9.363, 5.408, 22.856], [-13.314, 3.897, 22.849], [-12.52, 1.652, 22.851], [-11.733, 5.779, 22.853], [-1.486, 2.02, 22.838], [-0.7, 6.148, 22.836], [-5.121, 1.88, 24.848], [-4.337, 6.0, 24.851], [-3.55, 3.748, 24.864], [-7.485, 2.256, 24.862], [-6.696, 6.377, 24.866], [-5.914, 4.129, 24.859], [-9.854, 2.632, 24.879], [-9.056, 0.382, 24.85], [-8.275, 4.5, 24.873], [-12.224, 2.994, 24.88], [-11.425, 0.751, 24.855], [-10.645, 4.874, 24.867], [-1.185, 3.367, 24.873], [-0.396, 1.122, 24.851], [-13.012, 5.244, 24.851], [-2.764, 1.5, 24.849], [-1.974, 5.619, 24.856]]}, "structure_relaxed_in_r2scan": {"lattice_angstrom": [[0.0, 6.376, 0.0], [-13.403, 0.0, 0.0], [-1.864, -0.108, 43.393]], "species": ["Ni", "Ni", "Ni", "Ni", "Ni", "Ni", "Ni", "Ni", "Ni", "Ni", "Ni", "Ni", "Ni", "Ni", "Ni", "Ni", "Ni", "Ni", "Ni", "Ni", "Ni", "Ni", "Ni", "Ni", "Ni", "Ni", "Ni", "Ni", "Ni", "Ni", "Ni", "Zn", "Zn", "Zn", "Te", "Te", "Te", "Te", "Ni", "Te", "Te", "Te", "Cd", "Cd", "Cd", "Zn", "Te", "Zn", "Te", "Zn", "Te", "Te", "Cd", "Te", "Cd", "Te", "Cd", "Zn", "Te", "Zn", "Te", "Zn", "Te", "Te", "Cd", "Te", "Cd", "Te", "Cd", "Zn", "Te", "Zn", "Te", "Zn", "Te", "Te", "Cd", "Te", "Cd", "Te", "Cd", "Zn", "Te", "Zn", "Te", "Zn", "Te", "Te", "Cd", "Te", "Cd", "Te", "Cd", "Zn", "Zn", "Te", "Zn", "Te", "Te", "Cd", "Te", "Cd", "Cd", "Te", "Te", "Te", "Te", "Zn", "Zn", "Te", "Te", "Zn", "Ni", "Ni", "Ni", "Ni", "Ni", "Ni", "Ni", "Ni", "Ni", "Ni", "Ni", "Ni", "Ni", "Ni", "Ni", "Ni", "Ni", "Ni", "Ni", "Ni", "Ni", "Ni", "Ni", "Ni", "Ni", "Ni", "Ni", "Ni", "Ni", "Ni", "Ni", "Ni", "Ni", "Ni", "Ni", "Ni", "Ni", "Ni", "Ni", "Ni", "Ni", "Ni", "Ni", "Ni", "Ni", "Ni", "Ni", "Ni", "Ni", "Ni", "Ni", "Ni", "Ni", "Ni", "Ni", "Ni", "Ni", "Ni", "Ni", "Ni", "Ni", "Ni", "Ni", "Ni", "Ni", "Ni", "Ni", "Ni", "Ni", "Ni", "Ni", "Ni", "Ni", "Ni", "Ni", "Ni", "Ni", "Ni", "Ni", "Ni", "Ni", "Ni", "Ni", "Ni"], "cartesian_positions_angstrom": [[-10.876, 0.388, -16.512], [-8.501, 0.025, -16.518], [-13.255, 0.763, -16.499], [-6.936, 1.89, -16.48], [-4.568, 1.512, -16.481], [-2.998, 3.387, -16.493], [-2.21, 1.138, -16.489], [-6.131, 6.014, -16.479], [-10.106, 4.502, -16.482], [-1.419, 5.263, -16.476], [-12.464, 4.871, -16.481], [-7.727, 4.144, -16.456], [-11.676, 2.634, -16.445], [-9.307, 2.256, -16.458], [-3.796, 5.641, -16.454], [-0.631, 3.018, -16.452], [-5.362, 3.77, -16.44], [-12.187, 6.248, -14.55], [-9.722, 5.885, -14.558], [-7.396, 5.51, -14.511], [-2.728, 4.741, -14.509], [-5.822, 0.995, -14.471], [-4.284, 2.886, -14.479], [-1.137, 0.245, -14.476], [-13.003, 2.097, -14.434], [-8.22, 1.351, -14.453], [-10.588, 1.728, -14.416], [-1.951, 2.531, -14.444], [-6.623, 3.271, -14.397], [-3.493, 0.626, -14.435], [-11.379, 3.978, -14.316], [-8.993, 3.614, -14.287], [-0.365, 4.386, -14.191], [-5.052, 5.132, -14.118], [-10.903, 5.678, -12.493], [-6.869, 1.777, -12.392], [-2.221, 1.253, -12.331], [-11.792, 2.348, -12.3], [-13.29, 0.154, -12.297], [-4.464, 5.061, -10.268], [-0.108, 5.112, -10.085], [-8.792, 4.949, -9.92], [-2.321, 3.307, -10.072], [-6.548, 3.315, -9.791], [-11.177, 3.612, -9.528], [-8.88, 0.02, -7.78], [-11.185, 1.435, -7.802], [-4.422, -0.128, -7.914], [-6.626, 1.415, -7.772], [-13.491, 0.064, -7.79], [-2.284, 1.523, -7.861], [-8.936, 4.912, -5.585], [-11.169, 3.188, -5.585], [-4.468, 4.912, -5.585], [-6.702, 3.188, -5.585], [-13.403, 4.912, -5.585], [-2.234, 3.188, -5.585], [-8.936, 0.0, -3.351], [-11.169, 1.464, -3.351], [-4.468, 0.0, -3.351], [-6.702, 1.464, -3.351], [-13.403, 0.0, -3.351], [-2.234, 1.464, -3.351], [-8.936, 4.912, -1.117], [-11.169, 3.188, -1.117], [-4.468, 4.912, -1.117], [-6.702, 3.188, -1.117], [-13.403, 4.912, -1.117], [-2.234, 3.188, -1.117], [-8.936, 0.0, 1.117], [-11.169, 1.464, 1.117], [-4.468, 0.0, 1.117], [-6.702, 1.464, 1.117], [-13.403, 0.0, 1.117], [-2.234, 1.464, 1.117], [-8.936, 4.912, 3.351], [-11.169, 3.188, 3.351], [-4.468, 4.912, 3.351], [-6.702, 3.188, 3.351], [-13.403, 4.912, 3.351], [-2.234, 3.188, 3.351], [-8.936, 0.0, 5.585], [-11.169, 1.464, 5.585], [-4.468, 0.0, 5.585], [-6.702, 1.464, 5.585], [-13.403, 0.0, 5.585], [-2.234, 1.464, 5.585], [-8.946, 4.91, 7.828], [-11.152, 3.146, 7.842], [-4.464, 4.91, 7.81], [-6.704, 3.2, 7.807], [-13.389, 4.883, 7.766], [-2.241, 3.197, 7.795], [-0.075, -0.008, 9.938], [-4.431, -0.013, 10.034], [-6.664, 1.404, 10.002], [-8.906, 0.014, 10.05], [-11.182, 1.423, 10.092], [-2.259, 1.516, 10.048], [-11.338, 3.506, 11.951], [-8.808, 4.705, 12.174], [-2.096, 3.329, 12.209], [-6.528, 3.052, 12.23], [-4.454, 4.908, 12.282], [-0.087, 5.23, 12.252], [-6.754, 1.448, 14.614], [-2.711, 1.721, 14.613], [-4.524, 5.919, 14.704], [-8.377, 4.696, 14.785], [-12.311, 3.034, 14.786], [-10.766, 0.198, 14.814], [-0.789, 6.178, 16.57], [-3.161, 0.17, 16.708], [-6.296, 2.856, 16.698], [-9.465, 5.476, 16.758], [-5.518, 0.569, 16.732], [-8.657, 3.233, 16.794], [-10.996, 3.593, 16.802], [-2.38, 4.292, 16.8], [-3.932, 2.471, 16.718], [-0.018, 3.943, 16.811], [-7.898, 0.96, 16.794], [-7.088, 5.076, 16.794], [-1.55, 2.068, 16.788], [-4.733, 4.694, 16.791], [-11.851, 5.814, 16.869], [-12.596, 1.678, 16.82], [-10.214, 1.374, 16.866], [-2.07, 5.671, 18.774], [-4.435, 6.06, 18.758], [-5.224, 1.935, 18.756], [-8.374, 4.571, 18.808], [-6.013, 4.176, 18.782], [-13.118, 5.3, 18.832], [-7.58, 2.32, 18.803], [-0.488, 1.171, 18.801], [-1.282, 3.421, 18.808], [-2.86, 1.554, 18.785], [-9.935, 2.706, 18.832], [-6.801, 0.06, 18.807], [-9.158, 0.446, 18.828], [-10.739, 4.935, 18.839], [-3.657, 3.8, 18.803], [-12.308, 3.059, 18.831], [-11.524, 0.806, 18.857], [-2.568, 2.917, 20.83], [-1.784, 0.658, 20.814], [-0.999, 4.793, 20.839], [-4.93, 3.291, 20.808], [-4.146, 1.04, 20.795], [-3.361, 5.172, 20.826], [-7.293, 3.674, 20.832], [-6.501, 1.421, 20.826], [-5.719, 5.547, 20.818], [-9.656, 4.059, 20.85], [-8.866, 1.802, 20.84], [-8.079, 5.93, 20.837], [-12.027, 4.424, 20.854], [-11.232, 2.173, 20.847], [-10.448, 6.298, 20.858], [-0.204, 2.548, 20.829], [-12.821, 0.294, 20.838], [-3.856, 2.41, 22.842], [-3.065, 0.16, 22.852], [-2.281, 4.279, 22.868], [-6.219, 2.79, 22.848], [-5.425, 0.541, 22.853], [-4.643, 4.66, 22.842], [-8.586, 3.167, 22.866], [-7.787, 0.92, 22.866], [-7.008, 5.04, 22.865], [-10.952, 3.535, 22.87], [-10.154, 1.291, 22.867], [-9.37, 5.416, 22.867], [-13.321, 3.903, 22.857], [-12.528, 1.661, 22.867], [-11.74, 5.787, 22.874], [-1.489, 2.035, 22.853], [-0.704, 6.162, 22.854], [-5.143, 1.914, 24.876], [-4.36, 6.03, 24.878], [-3.57, 3.778, 24.896], [-7.506, 2.288, 24.896], [-6.714, 6.41, 24.898], [-5.931, 4.165, 24.88], [-9.875, 2.662, 24.904], [-9.074, 0.409, 24.87], [-8.289, 4.531, 24.898], [-12.246, 3.026, 24.906], [-11.448, 0.778, 24.88], [-10.661, 4.903, 24.894], [-1.202, 3.4, 24.9], [-0.422, 1.15, 24.881], [-13.034, 5.277, 24.872], [-2.789, 1.53, 24.875], [-1.998, 5.649, 24.887]]}}], "notes_on_the_results": {"notes": ["in 2 of its 3 cells the two crystals have mixed, so the interface isn't abrupt: the barrier there is that of the mixed layer found, and not of the contact's own crystal and face, and the interface energy includes the heat of that reaction, as far as this thin cell and short search let it go", "the search could add or remove atoms at the chemical potentials given, as if from a reservoir, and the interface energy includes what that gained; had the two crystals been their only source, with pure elements left over or the alloy's proportions shifted, the same cells would give 1.33 J/m², or less if those elements reacted in turn", "the learned potential has no spin; in r²SCAN the moments were started parallel, and some may have turned over; no other start was tried, though another order may lie lower, and the real crystal may be antiferromagnetic or nonmagnetic"]}, "run_times": ["structure search with the learned potential PET-MAD, 4 runs (118 to 196 atoms): 718 to 1,089 s each on 16 vCPUs (AMD EPYC).", "r²SCAN relaxation in our DFT code, 2 runs (124 to 125 atoms): 422 to 481 s each on 16 vCPUs (AMD EPYC).", "r²SCAN single point in our DFT code (125 atoms): 7,711 s on 60 vCPUs (Intel Xeon).", "r²SCAN single point in our DFT code, 2 runs (124 to 196 atoms): 404 to 902 s each on 60 vCPUs (AMD EPYC, Intel Xeon).", "r²SCAN relaxation in our DFT code (196 atoms): 646 s on 60 vCPUs (Intel Xeon).", "r²SCAN relaxation of the bulk contact, strained and unstrained, in our DFT code, 3 runs (1 atoms): 37 to 43 s each on 4 vCPUs (AMD EPYC)."]}